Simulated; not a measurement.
{"formula": "C6H14Cl2N2O2Zn", "space_group": "P-1", "property": "band gap", "method": {"name": "HSE06, without phonons or spin–orbit coupling, but for the values that name the coupling", "program": "dft", "known_error": "In our tests on crystals of molecules or rare-gas atoms, HSE06's gap was 2 to 4.6 eV narrower than our G₀W₀'s and 3.8 narrower than one measured band gap, though 0.3 above one edge of absorption."}, "notes": ["Coordinates of k are in the reciprocal axes of the conventional cell."], "structure": {"cell": {"a": 7.084, "b": 8.502, "c": 10.498, "alpha": 87.29, "beta": 71.55, "gamma": 67.73}, "sites": [["N", "2i", 0.0088, 0.0694, 0.2286], ["N", "2i", 0.1916, 0.5235, 0.7248], ["H", "2i", 0.0359, 0.2297, 0.7895], ["H", "2i", 0.0029, 0.676, 0.9565], ["H", "2i", 0.2185, 0.4183, 0.5611], ["H", "2i", 0.1973, 0.5267, 1.0221], ["H", "2i", 0.2787, 0.0045, 0.0928], ["H", "2i", 0.1919, 0.0877, 0.8792], ["H", "2i", 0.3209, 0.1342, 0.7149], ["H", "2i", 0.2416, 0.7056, 0.9489], ["H", "2i", 0.3016, 0.7564, 0.5684], ["H", "2i", 0.3586, 0.94, 0.5194], ["H", "2i", 0.423, 0.6097, 0.1349], ["H", "2i", 0.3769, 0.5636, 0.3071], ["H", "2i", 0.4833, 0.8072, 0.6274], ["H", "2i", 0.45, 0.7358, 0.2533], ["Zn", "2i", 0.0684, 0.2682, 0.2822], ["C", "2i", 0.1576, 0.968, 0.7206], ["C", "2i", 0.1791, 0.114, 0.7787], ["C", "2i", 0.1745, 0.611, 0.9415], ["C", "2i", 0.2932, 0.508, 0.81], ["C", "2i", 0.3336, 0.8597, 0.6025], ["C", "2i", 0.4764, 0.6065, 0.2216], ["O", "2i", 0.1626, 0.9619, 0.1164], ["O", "2i", 0.3201, 0.4251, 0.6038], ["Cl", "2i", 0.0585, 0.2719, 0.4952], ["Cl", "2i", 0.3846, 0.2185, 0.1207]], "relaxed_in": "r²SCAN+rVV10", "starting_structure": "a measured one from the Crystallography Open Database"}, "values": {"band_gap_eV": 5.85, "gap_type": "indirect", "valence_top_at": "zone-boundary point k = (0, 0.5, 0)", "conduction_bottom_at": "zone-boundary point k = (0.5, 0.5, 0)", "least_direct_gap_eV": 5.9, "least_direct_gap_at": "zone-boundary point k = (0.5, 0.5, 0)", "band_gap_with_spin_orbit_eV": 5.85}, "ground_state": {"method": "r²SCAN+rVV10", "program": "dft", "energy_above_hull_meV_per_atom": 249, "band_gap_eV": 4.68, "magnetic_order": "none"}, "notes_on_the_results": {"notes": ["Spin–orbit coupling doesn't change the gap in r²SCAN on this structure, and so is taken not to change HSE06's.", "The remaining notes are on the crystal's structure and ground state.", "Its volume ends 8% smaller than in the measured structure from which it began. The calculation leaves out thermal and zero-point expansion."]}, "run_times": {"this_property": ["HSE06 single point with band energies (54 atoms, 12 k-points, bands at 7 k-points): 59 s on 16 vCPUs (Intel Xeon).", "r²SCAN single point, 2 runs (54 atoms): 11 s (18 k-points) and 15 s (90 k-points) on 16 vCPUs.", "r²SCAN single point with band energies, 2 runs (54 atoms, 18 k-points): 16 s (bands at 38 k-points) and 26 s (bands at 94 k-points) on 16 vCPUs (Intel Xeon).", "r²SCAN+SOC single point with band energies (54 atoms, 18 k-points, with a search for the band edges over many further k-points): 26 s on 16 vCPUs (AMD EPYC).", "Together these used 41 vCPU-minutes.", "Of these, the runs added for a study of the band edges with spin–orbit coupling (methods run: r²SCAN, r²SCAN+SOC) used 25 vCPU-minutes.", "A calculation may also rest on runs that weren't added for it."]}}